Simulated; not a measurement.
{"formula": "Sr3Au3Al2", "space_group": "Cmcm", "property": "plasma frequency and Fermi velocity", "method": {"name": "r²SCAN", "program": "The DFT code and BoltzTraP2 26.3.1", "known_error": "In our tests on 28 metals, its plasma frequencies missed the measured ones by 13% in the median and were mostly too high, most of all in the magnets Fe and FeSn, at 1.7 and 2.6 times the measured."}, "notes": ["BoltzTraP2 interpolated the bands from 4363 irreducible k-points. The sums over the Fermi surface are at 300 K, without spin–orbit coupling. The plasma frequency is Drude's, unscreened. All electrons are taken to have one mean free path λ, which isn't calculated. Correlations that make electrons heavier are left out."], "values": {"plasma_frequency_eV": 2.51, "rms_fermi_velocity_1e5_m_per_s": 3.73, "resistivity_times_mean_free_path_1e-16_ohm_m2": 31.7, "lowest_plasma_frequency_eV": 1.66, "highest_plasma_frequency_eV": 3.11, "resistivity_times_mean_free_path_along_best_axis_1e-16_ohm_m2": 21.5, "resistivity_times_mean_free_path_along_worst_axis_1e-16_ohm_m2": 56.8}, "structure": {"cell": {"a": 4.605, "b": 11.757, "c": 15.242}, "sites": [["Sr", "4c", 0, 0.1278, 0.25], ["Sr", "8f", 0, 0.4213, 0.107], ["Au", "4c", 0, 0.8127, 0.25], ["Au", "8f", 0, 0.1282, 0.0423], ["Al", "8f", 0, 0.2846, 0.5872]], "relaxed_in": "r²SCAN", "starting_structure": "a calculated one from the Alexandria database"}, "ground_state": {"method": "r²SCAN", "program": "dft", "energy_above_hull_meV_per_atom": 32, "magnetic_order": "none"}, "notes_on_the_results": {"notes": ["The plasma frequency is 3.11 eV along a, 2.53 along c and 1.66 along b, with a root mean square of 2.51. On their own k-mesh, these sums have 0.44 states per eV and atom at the Fermi level.", "The resistivity times λ is 21.5 × 10⁻¹⁶ Ω m² along a, 32.9 along c and 56.8 along b, with a harmonic mean of 31.7."]}, "run_times": {"this_property": ["r²SCAN single point with band energies, 16 runs (16 atoms, 120 k-points): from 16 s (bands at 48 k-points) to 68 s (bands at 320 k-points) on 16 vCPUs (AMD EPYC), summing to 12 min.", "BoltzTraP2, band interpolation and Boltzmann transport, 5 runs (16 atoms): from 3 s (9 bands, 48 irreducible k-points) to 21 s (10 bands, 1,605 irreducible k-points) on 4 vCPUs, summing to 38 s.", "BoltzTraP2, band interpolation and Boltzmann transport (16 atoms, 10 bands, 4,363 irreducible k-points): 82 s on 32 vCPUs (AMD EPYC).", "Together these used 4.1 vCPU-hours."]}}